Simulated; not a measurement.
{"formula": "ScInGeBr6", "space_group": "P312", "property": "relaxed structure and formation energy", "method": {"name": "r²SCAN+rVV10", "program": "dft"}, "notes": ["A learned potential took the relaxation's first steps, and DFT finished it. No distortion of lower symmetry was looked for, except any that an order of spins or orbitals brings, so the crystal may be unstable against one.", "The hull is built from a list of measured and predicted phases of these elements, in the same method. Most of those were relaxed by a learned potential and then loosely by DFT, which in a few left the potential's cell as it was.", "In our tests the cohesive energies of 22 transition metals missed by 0.4 eV per atom on average, and a compound carries its elements' errors in proportion.", "Our list of phases has no other structure of this formula, so none was compared.", "The gap of a halide in r²SCAN+rVV10 is typically 25 to 35% too narrow, by our tests."], "values": {"formation_energy_eV_per_atom": -1.194, "energy_above_hull_meV_per_atom": 121, "cohesive_energy_eV_per_atom": 3.4, "band_gap_eV": 2.27, "gap_is_direct": false, "least_direct_gap_eV": 2.39, "density_g_per_cm3": 4.02, "volume_Å3_per_atom": 32.64, "magnetic_order": "none", "dimensions_of_bonding": 3, "is_polar": false, "nearest_neighbours_Å": {"Sc–Br": 2.66, "Ge–Br": 2.78, "In–Br": 3.21}, "neighbours": {"Sc": "6 Br at 2.66 Å [ScBr₆ octahedron, angles 86 to 97°]", "In": "6 Br at 3.21 Å [InBr₆ octahedron]", "Ge": "6 Br at 2.78 Å [GeBr₆ octahedron, angles 81 to 97°]", "Br": "1 Sc at 2.66 Å, 1 Ge at 2.78 Å (Sc–Br–Ge 97°) and 1 In at 3.21 Å"}, "lowest_mixture_of_other_formulas": [{"formula": "InBr3", "space_group": "C2/m", "share_of_atoms": 0.444, "formation_energy_eV_per_atom": -1.007, "structure_is_from": "the Materials Project"}, {"formula": "ScBr3", "space_group": "R-3", "share_of_atoms": 0.444, "formation_energy_eV_per_atom": -1.954, "structure_is_by_analogy": true}, {"formula": "Ge", "share_of_atoms": 0.111}], "energy_above_that_mixture_meV_per_atom": 121}, "structure": {"cell": {"a": 7.046, "c": 6.833}, "sites": [["Sc", "1a", 0, 0, 0], ["In", "1d", "1/3", "2/3", 0.5], ["Ge", "1e", "2/3", "1/3", 0], ["Br", "6l", 0.3196, 0.0301, 0.2277]], "relaxed_in": "r²SCAN+rVV10", "before_relaxation": {"source": "a calculated one from the Alexandria database", "space_group": "P312", "cell": {"a": 7.134, "c": 7.185}, "sites": [["Sc", "1a", 0, 0, 0], ["In", "1d", "1/3", "2/3", 0.5], ["Ge", "1e", "2/3", "1/3", 0], ["Br", "6l", 0.3181, 0.0272, 0.2166]]}}, "notes_on_the_results": {"notes": ["Through its 6 Br, Sc shares edges with 3 Ge, and corners with 6 In. Through its 6 Br, In shares corners with 6 Sc and 6 Ge. Through its 6 Br, Ge shares edges with 3 Sc, and corners with 6 In.", "The formation energy is relative to hcp Sc (ferromagnetic in r²SCAN+rVV10, unlike the real metal; the moments lower that metal by about 40 meV per Sc atom), fcc In, diamond Ge and solid Br₂.", "No moments survive from a start with parallel spins.", "The band gap is indirect, from Γ to a point near k = (0.38, −0.19, 0.43). The least direct gap lies at a point near k = (0, 0, 0.11). Here k is in the reciprocal axes of the conventional cell."], "on_the_method": {"known_error": "On compounds with a large volume per atom in our tests, it missed measured formation enthalpies by 0.06 eV per atom and volumes by 1.7% on average. Its competing phases and elements may have used any of our builds. Put on one zero, their energies agreed within 0.13 meV per atom in nine of ten, but about one magnetic run in fifty ended in another state."}}, "run_times": {"relaxation_and_ground_state": ["The learned potential PET-MAD, first guess at the structure, which DFT may not use (9 atoms): 11 s on 4 vCPUs (AMD EPYC).", "r²SCAN+rVV10 single point (9 atoms, 4×4×4 k-mesh, spin-polarised): 31 s on 4 vCPUs (Intel Xeon).", "r²SCAN+rVV10 relaxation (9 atoms, 4×4×4 k-mesh, 7 steps): 44 s on 4 vCPUs (Intel Xeon).", "r²SCAN+rVV10 relaxation (9 atoms, 150 k-points, 2 steps): 9 s on 16 vCPUs (Intel Xeon).", "r²SCAN+rVV10 single point with band energies, 3 runs (9 atoms, 4×4×4 k-mesh): from 18 s (bands at 35 k-points) to 27 s (bands at 27 k-points) on 4 vCPUs (Intel Xeon), summing to 66 s.", "Together these used 13 vCPU-minutes."]}}